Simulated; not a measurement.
{"formula": "Sr2NiN2", "space_group": "I4/mmm", "property": "orbital make-up of the electronic states", "method": {"name": "r²SCAN, with Löwdin's projections of the states", "program": "our DFT code", "known_error": "In our tests on 61 crystals, our DFT code and VASP agreed within 0.05 eV on a centre and 1 point on a share nine times in ten, but another choice of orbitals often changes a share by 10 to 60% of itself, and typically moves a centre by 0.1 eV, or by 0.3 for an early metal's d and 0.7 for a metal's p."}, "notes": ["Our DFT code projects the states on free atoms' orbitals, made orthogonal by Löwdin's method, and our own script averages over energy, so counts and shares are approximate.", "A shell's centre is the mean energy of the middle 80% of its filled states, over all its element's atoms, and its marks are the means around their 10% and 90% points. Its count includes its share of the bonds, so a formally empty shell has one too.", "What a shell has below the lowest energy that is counted, as in the 2s bands of N, O and F, is left out, so its count can be short.", "Energies are from the valence-band top, and states are counted down to −12 eV. A shell may have gaps between its marks, so its centre is a mean and needn't be a level. Weight in a distant band can pull a mark far out, and the centre too.", "The shares of the highest filled and the lowest empty state are means over any states that are degenerate with them. Those within 0.3 eV can differ, since a flatter band nearby can outweigh that state.", "The rest of the states lies in shells that aren't named, such as most elements' outer s, or in no orbital, as between the atoms. Most metals' empty p shells aren't projected on, so their neighbours' counts and shares take in part of that weight.", "The empty d shell of Sr is projected on for the shares, and not for the counts.", "The d shell of Sr is wide enough to take in part of the neighbours' states, so its weight in the filled states can be too high.", "The remaining notes are on the crystal's structure and ground state.", "r²SCAN can choose the wrong magnetic order, or give one to a crystal that really has none."], "caution": "The crystal's structure or ground state is in some doubt; see the notes after the results.", "structure": {"cell": {"a": 3.819, "c": 12.442}, "sites": [["Sr", "4e", 0, 0, 0.3515], ["Ni", "2a", 0, 0, 0], ["N", "4e", 0, 0, 0.14]], "relaxed_in": "r²SCAN", "starting_structure": "a calculated one from the Materials Project"}, "values": {"filled_shells": {"Ni 3d": {"electrons_per_atom": 8.4, "centre_eV": -2.04, "lower_mark_eV": -4.1, "upper_mark_eV": -0.6}, "N 2p": {"electrons_per_atom": 4.6, "centre_eV": -1.77, "lower_mark_eV": -3.9, "upper_mark_eV": -0.4}}, "shares_within_0.3_eV_of_the_valence_band_top_percent": {"N 2p": 56, "Ni 3d": 29, "Sr 4d": 11, "the rest": 3}, "shares_within_0.3_eV_of_the_conduction_band_bottom_percent": {"Ni 3d": 47, "N 2p": 30, "Sr 4d": 19, "the rest": 4}, "shares_of_the_highest_filled_state_percent": {"N 2p": 59, "Ni 3d": 30, "Sr 4d": 10, "the rest": 1}, "shares_of_the_lowest_empty_state_percent": {"Ni 3d": 49, "N 2p": 27, "Sr 4d": 19, "the rest": 5}}, "ground_state": {"method": "r²SCAN", "program": "our DFT code", "energy_above_hull_meV_per_atom": 0, "magnetic_order": "antiferromagnetic", "kind_of_order_is_decided_in_this_method": false}, "notes_on_the_results": {"notes": ["The remaining notes are on the crystal's structure and ground state.", "The magnetic order is undecided, since the states that were compared may fill their orbitals differently.", "In its magnetic order, a distortion strains the crystal by up to 0.3%, which is averaged out in the structure that is given.", "Without a U, the gap in r²SCAN of a compound with moments on an open d shell can be several times too narrow."]}, "run_times": {"this_property": ["Our DFT code, r²SCAN single point with density of states, 2 runs (10 atoms, 196 k-points, 1,800-point k-mesh for the density of states, spin-polarised): 30 to 36 s each on 16 vCPUs (AMD EPYC).", "Of these, the runs added for the analysis of the shells (methods run: r²SCAN) used 8.0 vCPU-minutes.", "Of these, the runs added for the analysis of the band edges (methods run: r²SCAN) used 9.6 vCPU-minutes.", "A calculation may also rest on runs that weren't added for it."]}}